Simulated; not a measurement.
{"series": "Nb on Ti's site in different crystals", "what_changes": "the host, in order of its band gap", "about": "These values are gathered from the members' own records, and the series may have further members that aren't given here. A pair of members is compared in the methods that have both. The methods disagree on it if two put it in opposite orders, each by more than any stated margin, and it's otherwise too close to tell if one is within that margin. Signs are counted likewise. A percentage is null where the mean size is within the margin. Agreement between methods doesn't show that they're right.", "quantities": [{"quantity": "the donor level, at which it stops being positive, in eV below the conduction-band bottom", "methods_and_checks": ["Each member is one guest atom in a supercell at one k-point, corrected for the cell's size, and usually by a larger cell in r²SCAN, which in narrow gaps has four. With VASP its structures were searched for in PBEsol and relaxed in r²SCAN, with rVV10 where that is named. The hybrids HSE06 and DD-RSH-CAM, in our DFT code, start mainly from those and from each other's, and r²SCAN's levels are set against HSE06's band edges, so the three aren't independent. Spin–orbit coupling is left out. Where an element has several sites, members may be on different ones. A value that isn't settled is left out, and the members' own records have further doubts. On 104 measured levels r²SCAN was 14% of the gap off on average, which passed our mark. It missed on 3d metals on a site and in Ge. On 105 measured levels HSE06 was 13% of the gap off on average, which passed our mark. It missed on 3d metals on a site, on interstitials and in Ge. On 98 measured levels DD-RSH-CAM was 16% of the gap off on average, which passed our mark. It missed on 3d metals on a site, on interstitials, in Ge, on single acceptors, on interstitial hydrogen and on 3d metals. The tests of the method as it's run here weren't blind: the calculation, and our rules for which values count, were refined after results on those cases had been seen, though nothing was fitted to them. In earlier blind tests against measurement, all three passed our mark on hydrogen and missed it on single donors, and r²SCAN passed it on 3d metals and missed it on single acceptors. A level in the gap is never negative, so the tally of signs says nothing here."], "members": [{"member": "PbTiO3 (P4mm)", "note": "A hydrogen-like model gives it in r²SCAN. A spread carrier makes it less sure in HSE06.", "r²SCAN": 0.01, "HSE06": 0.29, "DD-RSH-CAM": 0.75}, {"member": "TiO2 (P4_2/mnm)", "note": "It rests on a trapped carrier's orbital in r²SCAN.", "r²SCAN": 0.17, "HSE06": 0.28, "DD-RSH-CAM": 0.76}, {"member": "BaTiO3 (P4mm)", "note": "A hydrogen-like model gives it in r²SCAN and HSE06. The host is probably unstable at 0 K.", "r²SCAN": 0.0, "HSE06": 0.0, "DD-RSH-CAM": 0.67}, {"member": "SrTiO3 (Pm-3m)", "note": "A hydrogen-like model gives it in r²SCAN and HSE06. It isn't settled in DD-RSH-CAM. The host is probably unstable at 0 K.", "r²SCAN": 0.0, "HSE06": 0.0}, {"member": "TiO2 (I4_1/amd)", "note": "A hydrogen-like model gives it in each method.", "r²SCAN": 0.0, "HSE06": 0.0, "DD-RSH-CAM": 0.0}, {"member": "BaTiO3 (R3m)", "note": "It rests on a trapped carrier's orbital in r²SCAN.", "r²SCAN": 0.44, "HSE06": 0.71, "DD-RSH-CAM": 1.43}, {"member": "Pb2ZrTiO6 (R3m)", "note": "None is counted, though there may be one, in r²SCAN. It isn't settled in HSE06 and DD-RSH-CAM."}], "agreement": {"margin": 0.05, "all methods": {"on_each_member's_sign": {"agree": 2, "disagree": 0, "too_close_to_tell": 4}, "on_each_pair's_order": {"agree": 8, "disagree": 0, "too_close_to_tell": 7}}, "HSE06 against r²SCAN": {"on_each_member's_sign": {"agree": 2, "disagree": 0, "too_close_to_tell": 4}, "on_each_pair's_order": {"agree": 8, "disagree": 0, "too_close_to_tell": 7}, "mean_difference": 0.11, "mean_absolute_difference_as_percent_of_the_mean_size": 106.5, "mean_absolute_difference_in_changes_between_members_as_percent_of_their_mean_size": 85.3}, "DD-RSH-CAM against r²SCAN": {"on_each_member's_sign": {"agree": 2, "disagree": 0, "too_close_to_tell": 3}, "on_each_pair's_order": {"agree": 6, "disagree": 0, "too_close_to_tell": 4}, "mean_difference": 0.598, "mean_absolute_difference_as_percent_of_the_mean_size": 482.3, "mean_absolute_difference_in_changes_between_members_as_percent_of_their_mean_size": 202.9}}}, {"quantity": "formation energy from the elements at 0 K, with the Fermi level in mid-gap, in eV", "methods_and_checks": ["The guest comes from its element at 0 K, and any atom that it replaces returns to its own, so no compound limits their chemical potentials. The Fermi level is in the middle of HSE06's gap, and each method has its own lowest charge there. The elements have r²SCAN's structures and magnetic orders in each method, but for weak moments and moves worth under 0.05 eV, and any change that r²SCAN found in a larger supercell is added in each. Unless it's noted otherwise, the r²SCAN and rev-vdW-DF2 values are VASP's, shifted by our DFT code's difference from it on single points in r²SCAN. The HSE06 value comes from the same code and supercells as its levels, with no dispersion forces. The rev-vdW-DF2 value comes from single points in VASP on r²SCAN's structures and spins, at each charge within 0.5 eV of the lowest in r²SCAN. HSE06's and rev-vdW-DF2's formation energies haven't been checked against measurements."], "members": [{"member": "PbTiO3 (P4mm)", "note": "HSE06's value rests on elemental Nb and Ti, and a hybrid is poorly suited to a metal with partly filled d bands.", "r²SCAN": 0.7, "HSE06": 0.72, "rev-vdW-DF2": 0.8}, {"member": "TiO2 (P4_2/mnm)", "note": "HSE06's value rests on elemental Nb and Ti, and a hybrid is poorly suited to a metal with partly filled d bands.", "r²SCAN": 0.21, "HSE06": 0.12, "rev-vdW-DF2": 0.29}, {"member": "BaTiO3 (P4mm)", "note": "HSE06's value rests on elemental Nb and Ti, and a hybrid is poorly suited to a metal with partly filled d bands. The host is probably unstable at 0 K.", "r²SCAN": -0.19, "HSE06": -0.15, "rev-vdW-DF2": -0.09}, {"member": "SrTiO3 (Pm-3m)", "note": "HSE06's value rests on elemental Nb and Ti, and a hybrid is poorly suited to a metal with partly filled d bands. The host is probably unstable at 0 K.", "r²SCAN": 0.0, "HSE06": -0.08, "rev-vdW-DF2": 0.09}, {"member": "TiO2 (I4_1/amd)", "note": "HSE06's value rests on elemental Nb and Ti, and a hybrid is poorly suited to a metal with partly filled d bands.", "r²SCAN": -0.21, "HSE06": -0.31, "rev-vdW-DF2": -0.11}, {"member": "BaTiO3 (R3m)", "note": "HSE06's value rests on elemental Nb and Ti, and a hybrid is poorly suited to a metal with partly filled d bands.", "r²SCAN": -0.07, "HSE06": 0.05, "rev-vdW-DF2": 0.02}, {"member": "Pb2ZrTiO6 (R3m)", "note": "HSE06's value rests on elemental Nb and Ti, and a hybrid is poorly suited to a metal with partly filled d bands.", "r²SCAN": 0.42, "HSE06": 0.41, "rev-vdW-DF2": 0.51}], "agreement": {"margin": 0.1, "all methods": {"on_each_member's_sign": {"agree": 4, "disagree": 0, "too_close_to_tell": 3}, "on_each_pair's_order": {"agree": 17, "disagree": 0, "too_close_to_tell": 4}}, "HSE06 against r²SCAN": {"on_each_member's_sign": {"agree": 5, "disagree": 0, "too_close_to_tell": 2}, "on_each_pair's_order": {"agree": 17, "disagree": 0, "too_close_to_tell": 4}, "mean_difference": -0.0143, "mean_absolute_difference_as_percent_of_the_mean_size": 25.6, "mean_absolute_difference_in_changes_between_members_as_percent_of_their_mean_size": 24.1}, "rev-vdW-DF2 against r²SCAN": {"on_each_member's_sign": {"agree": 4, "disagree": 0, "too_close_to_tell": 3}, "on_each_pair's_order": {"agree": 19, "disagree": 0, "too_close_to_tell": 2}, "mean_difference": 0.0929, "mean_absolute_difference_as_percent_of_the_mean_size": 36.1, "mean_absolute_difference_in_changes_between_members_as_percent_of_their_mean_size": 2.1}}}]}